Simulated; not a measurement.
{"formula": "C10H8F6N8O", "space_group": "Cc", "property": "refractive index and optical absorption", "method": {"name": "r²SCAN+rVV10 by independent particles, moved to HSE06's gap, without excitons, local fields, phonons or spin–orbit coupling", "program": "dft", "known_error": "In our tests on three crystals of molecules or rare-gas atoms the refractive index was 6 to 9% too high, partly because their relaxed cells are denser than the measured ones."}, "notes": ["Local fields, which are strong in a molecule or a molecular ion, would lower the index most along its bonds, and can halve the birefringence, though they hardly changed a carbonate's.", "The onsets rest on HSE06's gap, which is too narrow in such crystals, and leave out excitons, which lower a real edge and so take back much of that error, or reverse it. In our two tests, that gap lay 0.3 and 0.4 eV above the measured edge of absorption.", "Coordinates of k are in the reciprocal axes of the conventional cell.", "The remaining notes are on the crystal's structure and ground state.", "In a crystal of molecules, the gap in r²SCAN+rVV10 was typically 35 to 45% narrower than by G₀W₀ in our tests."], "caution": "Some of these results are doubtful; see the notes after them.", "structure": {"cell": {"a": 4.948, "b": 21.439, "c": 12.326, "beta": 91.82}, "sites": [["C", "4a", 0, 0.0262, 0], ["C", "4a", 0.0885, 0.2909, 0.3117], ["C", "4a", 0.1395, 0.3959, 0.2645], ["C", "4a", 0.1086, 0.1272, 0.3396], ["C", "4a", 0.1423, 0.1947, 0.3112], ["C", "4a", 0.3484, 0.3808, 0.1988], ["C", "4a", 0.4464, 0.319, 0.1867], ["C", "4a", 0.4398, 0.4069, 0.5198], ["C", "4a", 0.4702, 0.309, 0.5208], ["C", "4a", 0.5358, 0.0394, 0.7742], ["H", "4a", 0.1604, 0.4934, 0.231], ["H", "4a", 0.1929, 0.2598, 0.9534], ["H", "4a", 0.1378, 0.3013, 0.6278], ["H", "4a", 0.3303, 0.0369, 0.7399], ["H", "4a", 0.3593, 0.1396, 0.8769], ["H", "4a", 0.4441, 0.4168, 0.1526], ["H", "4a", 0.4227, 0.2156, 0.5338], ["H", "4a", 0.5267, 0.0253, 0.8589], ["O", "4a", 0.135, 0.1998, 0.6333], ["N", "4a", 0.0865, 0.1405, 0.9776], ["N", "4a", 0.2966, 0.276, 0.2471], ["N", "4a", 0.2657, 0.3277, 0.5837], ["N", "4a", 0.2447, 0.3909, 0.5835], ["N", "4a", 0.3324, 0.2133, 0.2461], ["N", "4a", 0.4863, 0.2603, 0.8543], ["N", "4a", 0.5139, 0.1491, 0.8232], ["N", "4a", 0.5428, 0.2496, 0.5056], ["F", "4a", 0.207, 0.0902, 0.2633], ["F", "4a", 0.2414, 0.1138, 0.4341], ["F", "4a", 0.2191, 0.0064, 0.0579], ["F", "4a", 0.3476, 0.3866, 0.8522], ["F", "4a", 0.2924, 0.4896, 0.0261], ["F", "4a", 0.5509, 0.4844, 0.3949]], "relaxed_in": "r²SCAN+rVV10", "starting_structure": "a measured one from the Crystallography Open Database"}, "values": {"refractive_index_at_long_wavelengths": 1.67, "electronic_permittivity": 2.77, "refractive_index_at_589_nm": 1.7, "refractive_index_at_589_nm_by_polarisation": {"at 40° from c": 1.46, "along b": 1.78, "at 38° from a": 1.83}, "birefringence_at_long_wavelengths": 0.338, "birefringence_at_589_nm": 0.376, "abbe_number": 28, "onset_of_direct_absorption_at_1_per_μm_eV": 4.73, "onset_above_band_gap_eV": 0.68, "onset_of_direct_absorption_at_10_per_μm_eV": 4.78, "direct_absorption_at_589_nm_per_μm": 0, "efficiency_of_an_ideal_solar_cell_0.5_μm_thick_by_direct_absorption_percent": 0.0}, "ground_state": {"method": "r²SCAN+rVV10", "program": "dft", "energy_above_hull_meV_per_atom": 219, "magnetic_order": "none"}, "notes_on_the_results": {"notes": ["Every transition is moved up by 0.91 eV, which makes the least direct gap 4.05 eV, as in HSE06. That is also its band gap.", "The transition across r²SCAN+rVV10's least direct gap, at the zone-boundary point k = (0.5, 0.5, −0.5), is forbidden or nearly so: its Kane energy 2|p|²/m is under 0.01 eV. The first transition at that point whose mean Kane energy is 1 eV or more lies 0.76 eV higher.", "Direct absorption that is under 1 per μm, but can still matter in a thick piece, begins at the least direct gap of 4.05 eV.", "Some polarisation reaches 1 per μm at 4.07 eV, but from 4.35 to 4.71 eV none does, and only at 4.76 eV do they all. The first polarisation lies at 41° from a and the last at 38° from c, 85° apart. In between, the strongest absorption falls back to 0.00 per μm, at 4.52 eV.", "Up to 11 eV, the mean ε₂, smoothed by 0.1 eV, has 7 peaks, of which the lowest in energy and the most prominent are 2.2 at 4.9 eV, 2.8 at 5.7 eV, 2.8 at 6.9 eV and 1.6 at 8.8 eV.", "A weaker band lies below the main absorption, and the onset at 1 per μm may be either's.", "The remaining notes are on the crystal's structure and ground state.", "The crystal's relaxation moved far from the starting structure.", "Its volume ends 6% smaller than in the measured structure from which it began. The calculation leaves out thermal and zero-point expansion."]}, "run_times": {"this_property": ["HSE06 single point with band energies (66 atoms, 10 k-points, bands at 4 k-points): 43 s on 32 vCPUs (Intel Xeon).", "r²SCAN+rVV10 single point with independent-particle optics (66 atoms, 45 k-points, 295 bands, k·p interpolation between the k-points): 2.2 min on 16 vCPUs (Intel Xeon).", "r²SCAN+rVV10 single point with independent-particle optics (66 atoms, 45 k-points, 1 k-point for the optics, 92 empty bands): 1.7 min on 16 vCPUs (Intel Xeon).", "Together these used 86 vCPU-minutes."]}}